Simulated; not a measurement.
{"formula": "BaCaCu2", "space_group": "Amm2", "property": "relaxed structure and formation energy", "method": {"name": "r²SCAN", "program": "dft", "known_error": "On alloys and other crystals with few anions or none in our tests, it missed measured formation enthalpies by 0.05 eV per atom and volumes by 1.5% on average. Its competing phases and elements may have used any of our builds. Put on one zero, their energies agreed within 0.13 meV per atom in nine of ten, but about one magnetic run in fifty ended in another state."}, "notes": ["A learned potential took the relaxation's first steps, and DFT finished it. No distortion of lower symmetry was looked for, except any that an order of spins or orbitals brings, so the crystal may be unstable against one.", "The hull is built from a list of measured and predicted phases of these elements, in the same method. Most of those were relaxed by a learned potential and then loosely by DFT, which in a few left the potential's cell as it was.", "In our tests the cohesive energies of 22 transition metals missed by 0.4 eV per atom on average, and a compound carries its elements' errors in proportion.", "The states at the Fermi level are averaged over about 0.1 eV.", "A label such as Cu1 counts that element's sites, in the structure's order.", "The formation energy is relative to bcc Ba, fcc Ca and fcc Cu.", "Our list of phases has no other structure of this formula, so none was compared."], "values": {"formation_energy_eV_per_atom": -0.019, "energy_above_hull_meV_per_atom": 65, "cohesive_energy_eV_per_atom": 3.0, "band_gap_eV": 0.0, "states_at_fermi_level_per_eV_per_atom": 0.68, "unenhanced_sommerfeld_coefficient_mJ_per_K2_per_mol_of_atoms": 1.59, "density_g_per_cm3": 4.43, "volume_Å3_per_atom": 28.54, "magnetic_order": "none", "dimensions_of_bonding": 3, "is_polar": true, "nearest_neighbours_Å": {"Cu–Cu": 2.46, "Ca–Cu": 2.93, "Ba–Cu": 3.33}, "neighbours": {"Ba": "7 Cu (2 at 3.33, 4 at 3.35 and 1 at 3.56 Å) and 6 Ca (2 at 3.96 and 4 at 4.13 Å)", "Ca": "6 Cu (2 at 2.93 and 4 at 3.16 Å) and 6 Ba (2 at 3.96 and 4 at 4.13 Å) [1 more Cu at 4.11 Å]", "Cu1": "2 Cu at 2.46 Å (123° apart), 4 Ca at 3.16 Å and 3 Ba (2 at 3.33 and 1 at 3.56 Å)", "Cu2": "2 Cu at 2.46 Å (123° apart), 2 Ca at 2.93 Å and 4 Ba at 3.35 Å"}, "lowest_mixture_of_other_formulas": [{"formula": "CaCu5", "space_group": "P6/mmm", "share_of_atoms": 0.375, "formation_energy_eV_per_atom": -0.115, "structure_is_from": "the Materials Project"}, {"formula": "CaCu", "space_group": "P2_1/m", "share_of_atoms": 0.375, "formation_energy_eV_per_atom": -0.108, "structure_is_from": "the Materials Project"}, {"formula": "Ba", "share_of_atoms": 0.25}], "energy_above_that_mixture_meV_per_atom": 65}, "structure": {"cell": {"a": 4.326, "b": 4.34, "c": 12.164}, "sites": [["Ba", "2a", 0, 0, 0], ["Ca", "2b", 0.5, 0, 0.2724], ["Cu", "2a", 0, 0, 0.7074], ["Cu", "2b", 0.5, 0, 0.6106]], "relaxed_in": "r²SCAN", "before_relaxation": {"source": "a calculated one from the Alexandria database", "space_group": "Amm2", "cell": {"a": 4.373, "b": 4.321, "c": 12.266}, "sites": [["Ba", "2a", 0, 0, 0], ["Ca", "2b", 0.5, 0, 0.2733], ["Cu", "2a", 0, 0, 0.7099], ["Cu", "2b", 0.5, 0, 0.6073]]}}, "notes_on_the_results": {"notes": ["No lower state came from starting with parallel spins."]}, "run_times": {"relaxation_and_ground_state": ["The learned potential PET-MAD, first guess at the structure, which DFT may not use (4 atoms): 10 s on 4 vCPUs (AMD EPYC).", "r²SCAN single point, 4 runs (4 atoms): from 10 s (256 k-points, light settings) to 18 s (256 k-points, spin-polarised, light settings) on 4 vCPUs (AMD EPYC), summing to 54 s.", "r²SCAN relaxation (4 atoms, 324 k-points, 6 steps): 19 s on 4 vCPUs (AMD EPYC).", "r²SCAN relaxation (4 atoms, 1,920 k-points, 4 steps): 15 s on 16 vCPUs (AMD EPYC).", "r²SCAN single point with band energies (4 atoms, 400 k-points, bands at 304 k-points): 12 s on 4 vCPUs (AMD EPYC).", "Together these used 10 vCPU-minutes."]}}